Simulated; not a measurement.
{"formula": "Ni4Ir3Zn", "space_group": "C2/m", "property": "Mössbauer parameters", "of": {"nucleus": "193Ir"}, "method": {"name": "r²SCAN", "program": "dft", "known_error": "These runs use the DFT code's usual PAW data, as the ground state did."}, "notes": ["The hyperfine field rests on the calculated magnetic order, leaves out its orbital and dipolar parts, which can be as large, and isn't given as a value. It has hardly been tested at this nucleus, and may be several times off.", "Spin–orbit coupling is left out, which can move the gradients at and beside Ir. In our tests it moved some heavy elements' by next to nothing, and Bi's in Bi₂Se₃ by over half.", "The gradients are those of the magnetic state, whose order, uneven filling of the orbitals or slight distortion can give a site a gradient or an asymmetry that the structure's symmetry forbids.", "The remaining notes are on the crystal's structure and ground state.", "r²SCAN can give a metal moments that are too large, or that the real one lacks, and can choose the wrong order."], "caution": "The crystal's structure or ground state is in some doubt; see the notes after the results.", "values": {"sites": {"Ir1": {"isomer_shift_mm_per_s": 0.18, "quadrupole_splitting_mm_per_s": -1.5, "Vzz_1e21_V_per_m2": -9.59, "asymmetry": 0.27, "Vzz_axis": "along b (towards a neighbouring Ir)", "contact_hyperfine_field_T": null}, "Ir2": {"isomer_shift_mm_per_s": 0.68, "quadrupole_splitting_mm_per_s": 0.82, "Vzz_1e21_V_per_m2": 5.3, "asymmetry": 0.2, "Vzz_axis": "at 18° to its shortest bond (to Ni)", "contact_hyperfine_field_T": null}}, "mean_isomer_shift_mm_per_s": 0.51}, "structure": {"cell": {"a": 17.033, "b": 2.656, "c": 4.413, "beta": 94.62}, "sites": [["Ni", "4i", 0.1296, 0, 0.3802], ["Ni", "4i", 0.2511, 0, 0.7442], ["Ir", "2a", 0, 0, 0], ["Ir", "4i", 0.3699, 0, 0.1198], ["Zn", "2d", 0, 0.5, 0.5]], "relaxed_in": "r²SCAN", "starting_structure": "a calculated one from the Alexandria database"}, "ground_state": {"method": "r²SCAN", "program": "dft", "energy_above_hull_meV_per_atom": 49, "magnetic_order": "ferromagnetic", "kind_of_order_is_decided_in_this_method": false}, "notes_on_the_results": {"notes": ["The parameters are for atoms at rest. Velocities are for the γ ray of 73 keV. The splitting has the sign of eQVzz, for the ground level's tabulated quadrupole moment Q of +751 mb (Stone, IAEA, INDC(NDS)-0833, 2021). A site's number counts its element's sites in the structure's order.", "At Ir1 the calculation gives a contact hyperfine field of −22.8 T, counted as positive along the crystal's net spin moment.", "At Ir2 the calculation gives a contact hyperfine field of −33.5 T, counted as positive along the crystal's net spin moment.", "By Löwdin's projections in the DFT code, Ir1's d orbitals hold 8.16 electrons, and dxy + dx²−y² − (dxz + dyz)/2 − dz² is +0.11, with z along the axis of Vzz; Ir2's d orbitals hold 8.03 electrons, and dxy + dx²−y² − (dxz + dyz)/2 − dz² is −0.16, with z along the axis of Vzz. These counts move charge from anions to cations, so they compare only between sites with like neighbours, and to about 0.03 electron. A positive imbalance makes Vzz more positive, but uneven p orbitals, which aren't counted, often outweigh it.", "The isomer shift is against Ir metal, from the density at the nucleus by a straight line that is fitted to the measured shifts of 7 sites. So few sites make the known error itself unsure, and five of them are complex ions, which we calculated in salts of our own choice.", "The remaining notes are on the crystal's structure and ground state.", "The magnetic order is undecided, since the lowest states are too close to rank with confidence."]}, "run_times": {"this_property": ["r²SCAN single point with electric field gradients (8 atoms, 4,096 k-points, spin-polarised): 88 s on 16 vCPUs (AMD EPYC).", "r²SCAN single point with electric field gradients on a coarser k-mesh as a check (8 atoms, 1,980 k-points, spin-polarised): 71 s on 16 vCPUs (Intel Xeon).", "r²SCAN single point (8 atoms, 960 k-points, spin-polarised): 2.7 min on 16 vCPUs (Intel Xeon).", "Together these used 85 vCPU-minutes."]}}